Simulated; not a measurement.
{"material": "amorphous Ta₀.₉Al₀.₁O₂.₄ on Si", "family": "amorphous insulators on silicon, germanium and other cubic channels", "design": {"channel": "Si", "host": "Ta", "guest": "Al", "share": 0.1, "nitrogen": 0}, "what": "one cell of amorphous Ta₀.₉Al₀.₁O₂.₄", "formula": "Al3Ta27O72", "method": "Quenched from the melt with the learned potential PET-MAD, which also gave the vibrations, and relaxed with its cell in r²SCAN (our DFT code). The gap with vibrations is from one snapshot, so its difference from the gap at rest is noisy. A gap is at Γ. It passes over one filled level for every 20 anions, and up to as many empty ones that are spread over fewer than ten atoms. The optical permittivity is from r²SCAN in VASP.", "check_against_measurements": {"summary": "This method failed its check, against internal photoemission from one group on 12 channels and photoemission from seven groups on silicon. Between channels, a change in the insulator's conduction edge over the channel's valence edge was 0.68 eV off (root mean square), where 0.5 was allowed and predicting no change gives 0.70. A change of insulator was 0.69 eV off for electrons, against 0.64, and 0.87 for holes, against 0.92. Without silica, both were about twice as far off as predicting no change. Against internal photoemission, the conduction edges of insulators other than silica lay 0.5 eV too low on silicon, on average, and 0.5 eV too high on germanium. Barriers for holes were 0.7 eV too high on average, and Al₂O₃'s and HfO₂'s on silicon 0.9 to 2.3 eV too high. Nine of the alloy channels weren't compared, SiGe among them. The channel's gap, which the barrier for electrons subtracts, is unchecked, as are the density, the permittivity and the bonds.", "properties": {}}, "caveats": ["By our own rule, a cell is partly crystallised if its cations' strongest Bragg peak is over half a perfect crystal's. Glassy ones have 0.15 to 0.4 of it, and some lie between.", "The hybrid's gaps of these glasses can miss those of real films by about 2 eV either way. Silica's is 9.9 eV against a measured 8.9 (Afanas'ev and Stesmans, 2000)."], "quench_ps": 13.8, "partly_crystallised": false, "density_g_cm3": 6.561, "optical_permittivity_zz": 3.594, "gap_ev": {"r2scan": 3.985, "hse06": 5.058, "dielectric_dependent_pbe0": 6.09, "dielectric_dependent_pbe0_with_vibrations": 6.039}, "cations": {"Al": {"anions_around": 4.0, "median_bond_angstrom": 1.761}, "Ta": {"anions_around": 5.444, "median_bond_angstrom": 1.931}}, "largest_force_left_ev_angstrom": 0.063, "structure_from_learned_potential": {"lattice_angstrom": [[11.613, 0.0, 0.0], [0.0, 11.613, 0.0], [0.0, 0.0, 11.613]], "sites_fractional": [["Al", 0.6033, 0.38, 0.8789], ["O", 0.5356, 0.3916, 0.0135], ["Ta", 0.0496, 0.9714, 0.7817], ["O", 0.3027, 0.5261, 0.0616], ["Ta", 0.3082, 0.6151, 0.2185], ["O", 0.9241, 0.5239, 0.4031], ["O", 0.2928, 0.6268, 0.3749], ["Ta", 0.2475, 0.6374, 0.5368], ["O", 0.1175, 0.829, 0.1569], ["O", 0.7939, 0.2321, 0.3341], ["O", 0.5884, 0.8025, 0.5276], ["Ta", 0.2764, 0.8087, 0.7979], ["O", 0.5474, 0.7924, 0.3031], ["O", 0.2278, 0.9483, 0.7016], ["O", 0.7092, 0.6355, 0.4017], ["Ta", 0.044, 0.7064, 0.0791], ["Ta", 0.4198, 0.8964, 0.2793], ["Ta", 0.2183, 0.2738, 0.2319], ["Al", 0.7708, 0.3135, 0.2095], ["Ta", 0.7427, 0.8814, 0.8112], ["O", 0.8651, 0.5066, 0.8589], ["O", 0.1188, 0.3967, 0.2681], ["O", 0.6455, 0.148, 0.5298], ["O", 0.3247, 0.7027, 0.911], ["O", 0.7439, 0.9203, 0.9703], ["O", 0.1503, 0.1222, 0.2343], ["O", 0.2277, 0.0626, 0.5044], ["O", 0.3752, 0.4983, 0.806], ["O", 0.2191, 0.6882, 0.6989], ["Ta", 0.9663, 0.7833, 0.5254], ["O", 0.7358, 0.3887, 0.4802], ["O", 0.3608, 0.7605, 0.1863], ["Ta", 0.784, 0.2235, 0.4936], ["Ta", 0.3507, 0.3383, 0.7728], ["O", 0.1994, 0.4844, 0.5323], ["O", 0.9514, 0.9843, 0.1766], ["O", 0.8989, 0.3935, 0.1921], ["Ta", 0.6, 0.1204, 0.1175], ["Ta", 0.1039, 0.9682, 0.253], ["O", 0.8493, 0.2689, 0.6427], ["Ta", 0.822, 0.9076, 0.1142], ["O", 0.0944, 0.0753, 0.9039], ["O", 0.7113, 0.946, 0.6543], ["Ta", 0.9919, 0.5009, 0.2577], ["O", 0.4775, 0.998, 0.1784], ["O", 0.1215, 0.8433, 0.8561], ["O", 0.5886, 0.9649, 0.8306], ["O", 0.6332, 0.7442, 0.7696], ["O", 0.4108, 0.6142, 0.5802], ["Ta", 0.7871, 0.5355, 0.5062], ["O", 0.3471, 0.3125, 0.1513], ["O", 0.2634, 0.9361, 0.2915], ["O", 0.0531, 0.9642, 0.4029], ["O", 0.7635, 0.7893, 0.2071], ["O", 0.686, 0.9531, 0.409], ["Ta", 0.2569, 0.5517, 0.9169], ["O", 0.0121, 0.9038, 0.6227], ["O", 0.2994, 0.1946, 0.8496], ["O", 0.1083, 0.6185, 0.955], ["Ta", 0.3258, 0.9548, 0.566], ["Ta", 0.8645, 0.3559, 0.7823], ["O", 0.722, 0.2236, 0.0963], ["O", 0.2882, 0.8138, 0.507], ["O", 0.6591, 0.5905, 0.6175], ["O", 0.8333, 0.4808, 0.6622], ["O", 0.9323, 0.6205, 0.1616], ["O", 0.2857, 0.2887, 0.3765], ["O", 0.656, 0.4112, 0.2255], ["Ta", 0.0603, 0.0999, 0.5251], ["O", 0.5305, 0.2215, 0.22], ["Ta", 0.4612, 0.0527, 0.8364], ["Al", 0.2205, 0.3362, 0.5044], ["O", 0.3597, 0.9451, 0.884], ["Ta", 0.509, 0.3833, 0.1689], ["O", 0.6398, 0.5216, 0.838], ["Ta", 0.7606, 0.6014, 0.7695], ["O", 0.8913, 0.9645, 0.8057], ["O", 0.0928, 0.6969, 0.4841], ["O", 0.505, 0.2971, 0.7925], ["Ta", 0.6999, 0.7921, 0.3572], ["O", 0.8658, 0.8152, 0.4071], ["O", 0.4163, 0.8133, 0.6989], ["Ta", 0.5326, 0.7055, 0.6384], ["O", 0.4386, 0.5161, 0.2342], ["O", 0.204, 0.3906, 0.8625], ["O", 0.7069, 0.0104, 0.1729], ["O", 0.7347, 0.3059, 0.8558], ["O", 0.8993, 0.1066, 0.4954], ["O", 0.9967, 0.29, 0.8511], ["O", 0.1399, 0.2648, 0.0625], ["Ta", 0.6036, 0.99, 0.5413], ["O", 0.4538, 0.9675, 0.4406], ["O", 0.5194, 0.1258, 0.9737], ["Ta", 0.1388, 0.2329, 0.9122], ["O", 0.4598, 0.037, 0.6549], ["O", 0.1377, 0.6044, 0.1986], ["O", 0.0662, 0.1104, 0.6844], ["O", 0.3082, 0.3061, 0.6253], ["O", 0.831, 0.7427, 0.8244], ["O", 0.9277, 0.8037, 0.0304], ["O", 0.0914, 0.2525, 0.4952], ["O", 0.8694, 0.6782, 0.5977]]}, "structure_after_r2scan": {"lattice_angstrom": [[11.51, -0.07, -0.059], [-0.07, 11.417, -0.593], [-0.059, -0.593, 11.816]], "sites_fractional": [["Al", 0.6043, 0.376, 0.8766], ["O", 0.5567, 0.3882, 0.0168], ["Ta", 0.0429, 0.979, 0.7745], ["O", 0.3154, 0.527, 0.0482], ["Ta", 0.3139, 0.6014, 0.2141], ["O", 0.922, 0.5163, 0.3979], ["O", 0.298, 0.5936, 0.3676], ["Ta", 0.2489, 0.6309, 0.5247], ["O", 0.1123, 0.8192, 0.1564], ["O", 0.8064, 0.23, 0.3379], ["O", 0.5632, 0.8132, 0.5431], ["Ta", 0.2629, 0.8153, 0.797], ["O", 0.5425, 0.7888, 0.3087], ["O", 0.2208, 0.9486, 0.7022], ["O", 0.7084, 0.6357, 0.4043], ["Ta", 0.0334, 0.6864, 0.0823], ["Ta", 0.4167, 0.8983, 0.2924], ["Ta", 0.2264, 0.271, 0.2282], ["Al", 0.7839, 0.2995, 0.2142], ["Ta", 0.7349, 0.8973, 0.8144], ["O", 0.8476, 0.5259, 0.8719], ["O", 0.1276, 0.3922, 0.2812], ["O", 0.6507, 0.1522, 0.5311], ["O", 0.311, 0.7094, 0.9027], ["O", 0.7472, 0.9337, 0.977], ["O", 0.151, 0.1171, 0.2107], ["O", 0.227, 0.0538, 0.5201], ["O", 0.3825, 0.4904, 0.8049], ["O", 0.2116, 0.6943, 0.6828], ["Ta", 0.9788, 0.7962, 0.4898], ["O", 0.7395, 0.3951, 0.4896], ["O", 0.348, 0.7543, 0.201], ["Ta", 0.7891, 0.2292, 0.494], ["Ta", 0.3513, 0.3283, 0.7661], ["O", 0.1982, 0.4772, 0.5298], ["O", 0.945, 0.978, 0.1805], ["O", 0.9146, 0.3705, 0.1834], ["Ta", 0.5957, 0.1075, 0.1326], ["Ta", 0.1027, 0.9677, 0.2494], ["O", 0.8637, 0.2894, 0.6387], ["Ta", 0.8131, 0.8988, 0.1163], ["O", 0.0866, 0.0825, 0.9074], ["O", 0.7069, 0.9555, 0.6644], ["Ta", 0.9973, 0.4916, 0.2578], ["O", 0.4725, 0.9908, 0.1905], ["O", 0.1048, 0.8488, 0.8437], ["O", 0.5871, 0.9852, 0.8408], ["O", 0.6174, 0.753, 0.7845], ["O", 0.4089, 0.6076, 0.5781], ["Ta", 0.7936, 0.5492, 0.5091], ["O", 0.3582, 0.3302, 0.1652], ["O", 0.2598, 0.9441, 0.2977], ["O", 0.0511, 0.9624, 0.3983], ["O", 0.7444, 0.7703, 0.1851], ["O", 0.6957, 0.9327, 0.4255], ["Ta", 0.2599, 0.5526, 0.9116], ["O", 0.0103, 0.922, 0.6073], ["O", 0.2948, 0.1916, 0.8435], ["O", 0.1045, 0.6027, 0.9531], ["Ta", 0.3292, 0.9511, 0.576], ["Ta", 0.8679, 0.3746, 0.7853], ["O", 0.7258, 0.1994, 0.1041], ["O", 0.3022, 0.8063, 0.4973], ["O", 0.6642, 0.6076, 0.6187], ["O", 0.8415, 0.5101, 0.6699], ["O", 0.9284, 0.6056, 0.1688], ["O", 0.2878, 0.2705, 0.373], ["O", 0.6768, 0.409, 0.2305], ["Ta", 0.0592, 0.0962, 0.5371], ["O", 0.5369, 0.2261, 0.2301], ["Ta", 0.4535, 0.0703, 0.8507], ["Al", 0.2253, 0.3263, 0.5012], ["O", 0.3506, 0.9574, 0.8853], ["Ta", 0.5286, 0.3876, 0.1688], ["O", 0.6213, 0.5161, 0.8286], ["Ta", 0.7428, 0.6088, 0.7778], ["O", 0.885, 0.9787, 0.8039], ["O", 0.1019, 0.6961, 0.4585], ["O", 0.5013, 0.2713, 0.8044], ["Ta", 0.7025, 0.7799, 0.3394], ["O", 0.8775, 0.801, 0.3679], ["O", 0.4044, 0.8198, 0.7035], ["Ta", 0.5238, 0.7129, 0.6439], ["O", 0.4673, 0.5351, 0.2195], ["O", 0.2036, 0.3882, 0.8449], ["O", 0.6997, 0.9975, 0.1943], ["O", 0.7383, 0.3093, 0.8421], ["O", 0.8976, 0.1049, 0.5007], ["O", 0.9909, 0.3103, 0.8649], ["O", 0.1548, 0.2812, 0.057], ["Ta", 0.6055, 0.9933, 0.5494], ["O", 0.4543, 0.9781, 0.4475], ["O", 0.5008, 0.128, 0.0002], ["Ta", 0.1338, 0.2403, 0.9084], ["O", 0.4631, 0.0376, 0.6642], ["O", 0.1396, 0.587, 0.1897], ["O", 0.0687, 0.1262, 0.6976], ["O", 0.3169, 0.2975, 0.6161], ["O", 0.8242, 0.7565, 0.8124], ["O", 0.9169, 0.7798, 0.0337], ["O", 0.0944, 0.2449, 0.5009], ["O", 0.8863, 0.6986, 0.5653]]}, "run_times": ["r²SCAN and HSE06 on the channel's crystal in our DFT code (8 atoms): 26 s on 16 vCPUs (Intel Xeon).", "melt, quench and vibrations of the glass with PET-MAD, 6 runs (102 atoms): 797 to 1,451 s each on 4 vCPUs (AMD EPYC, Intel Xeon).", "r²SCAN relaxation of the glass in our DFT code, 6 runs (102 atoms): 92 to 294 s each on 16 vCPUs (AMD EPYC).", "levels of the glass in our DFT code, once with HSE06 and twice with dielectric-dependent PBE0, 6 runs (102 atoms): 207 to 438 s each on 16 vCPUs (AMD EPYC, Intel Xeon).", "melt and quench of the insulator on the channel with PET-MAD, 10 runs (213 atoms): 457 to 1,401 s each on 16 vCPUs (AMD EPYC, Intel Xeon).", "r²SCAN relaxation of the stack in our DFT code, 10 runs (213 atoms): 95 to 152 s each on 16 vCPUs (AMD EPYC, Intel Xeon)."]}